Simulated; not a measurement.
{"formula": "Cs2KGaH6", "space_group": "Fm-3m", "property": "relaxed structure and formation energy", "method": {"name": "r²SCAN", "program": "dft", "known_error": "On compounds other than oxides and halides in our tests, it missed measured formation enthalpies by 0.06 eV per atom and volumes by 1.6% on average. Its competing phases and elements may have used any of our builds. Put on one zero, their energies agreed within 0.13 meV per atom in nine of ten, but about one magnetic run in fifty ended in another state."}, "notes": ["A learned potential took the relaxation's first steps, and DFT finished it. No distortion of lower symmetry was looked for, except any that an order of spins or orbitals brings, so the crystal may be unstable against one.", "The hull is built from a list of measured and predicted phases of these elements, in the same method. Most of those were relaxed by a learned potential and then loosely by DFT, which in a few left the potential's cell as it was.", "The formation energy leaves out zero-point energy, which matters with so much hydrogen.", "The formation energy is relative to bcc Cs, bcc K, α-Ga and H₂ molecules.", "Our list of phases has no other structure of this formula, so none was compared.", "The gap in r²SCAN is typically 20 to 30% too narrow, by our tests."], "structure": {"cell": {"a": 8.845}, "sites": [["Cs", "8c", 0.25, 0.25, 0.25], ["K", "4a", 0, 0, 0], ["Ga", "4b", 0.5, 0.5, 0.5], ["H", "24e", 0.2985, 0, 0]], "relaxed_in": "r²SCAN", "before_relaxation": {"source": "a calculated one from the Alexandria database", "space_group": "Fm-3m", "cell": {"a": 8.869}, "sites": [["Cs", "8c", 0.25, 0.25, 0.25], ["K", "4a", 0, 0, 0], ["Ga", "4b", 0.5, 0.5, 0.5], ["H", "24e", 0.2971, 0, 0]]}}, "values": {"formation_energy_eV_per_atom": -0.23, "energy_above_hull_meV_per_atom": 47, "cohesive_energy_eV_per_atom": 2.14, "band_gap_eV": 2.33, "gap_is_direct": false, "least_direct_gap_eV": 2.78, "density_g_per_cm3": 3.65, "volume_Å3_per_atom": 17.3, "magnetic_order": "none", "dimensions_of_bonding": 3, "is_polar": false, "nearest_neighbours_Å": {"Ga–H": 1.78, "K–H": 2.64, "Cs–H": 3.16}, "neighbours": {"Cs": "12 H at 3.16 Å [distorted CsH₁₂ cuboctahedron]", "K": "6 H at 2.64 Å [KH₆ octahedron]", "Ga": "6 H at 1.78 Å [GaH₆ octahedron]", "H": "1 Ga at 1.78 Å, 1 K at 2.64 Å and 4 Cs at 3.16 Å"}, "shortest_distances_of_other_pairs_Å": {"Cs–K": 3.83, "Cs–Ga": 3.83}, "lowest_mixture_of_other_formulas": [{"formula": "CsGaH4", "space_group": "Pnma", "share_of_atoms": 0.6, "formation_energy_eV_per_atom": -0.278, "structure_is_from": "the Materials Project"}, {"formula": "CsH", "space_group": "Fm-3m", "share_of_atoms": 0.2, "formation_energy_eV_per_atom": -0.26, "structure_is_from": "the Materials Project"}, {"formula": "KH", "space_group": "Fm-3m", "share_of_atoms": 0.2, "formation_energy_eV_per_atom": -0.292, "structure_is_from": "the Materials Project"}], "energy_above_that_mixture_meV_per_atom": 47}, "notes_on_the_results": {"notes": ["No moments survive from a start with parallel spins.", "The band gap is indirect, from W to Γ. The least direct gap lies at Γ."]}, "run_times": {"relaxation_and_ground_state": ["The learned potential PET-MAD, first guess at the structure, which DFT may not use (10 atoms): 16 s on 4 vCPUs (AMD EPYC).", "r²SCAN single point, 2 runs (10 atoms): 7 s (4×4×4 k-mesh, spin-polarised) and 7 s (6×6×6 k-mesh) on 4 vCPUs (Intel Xeon).", "r²SCAN relaxation (10 atoms, 4×4×4 k-mesh, 4 steps): 8 s on 4 vCPUs (Intel Xeon).", "r²SCAN single point with band energies, 2 runs (10 atoms, 4×4×4 k-mesh): 8 s (bands at 15 k-points) and 10 s (bands at 33 k-points) on 4 vCPUs (Intel Xeon).", "Together these used 3.7 vCPU-minutes."]}}